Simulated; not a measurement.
{"formula": "Zn2In2S5", "space_group": "R3m", "property": "relaxed structure and ground state", "method": {"name": "r²SCAN+D4", "program": "dft", "in_general": "The crystal is relaxed with density functional theory in a plane-wave PAW code, using r²SCAN+D4, with spin. That is r²SCAN, a meta-GGA functional, with the D4 correction for dispersion forces. DFT starts from a learned potential's guess (PET-MAD or PET-OMat) where that lies near the starting structure, and from the starting structure too where the guess goes far. A few collinear magnetic orders are tried wherever a moment survives, and the relaxation keeps the starting symmetry unless such an order lowers it. All this is at 0 K, for perfectly ordered crystals, without zero-point energy, spin–orbit coupling or a Hubbard U. D4 adds an attraction between pairs of atoms, whose strength goes by their elements, their numbers of neighbours and their estimated charges, and a term for triples. For many elements the pairs' strength can change abruptly with the number of neighbours, which put steps of up to 40 meV per atom in the energies of their measured crystals as we scaled the cells. Such steps turned up with Be, Na, Mg, K, Ca, Cr, Mn, Fe, Co, Ni, Rb, Sr, Tc, Ru, Pd, In, Sn, Cs, Ba, Eu, Re, Os, Tl and Pb, though seldom with some of them. Smaller ones, of up to about 7 meV per atom, also turned up with some of the other elements, most often Mo and W."}, "notes": ["The dispersion term of r²SCAN+D4 can change abruptly with an atom's number of neighbours. As we scaled measured crystals' cells, this put steps of up to 8 meV per atom in the energies of some with In. We didn't check this crystal or its elements' references for such a step. One could make its cell and energy wrong."], "values": {"volume_Å3_per_atom": 21.84, "density_g_per_cm3": 4.4, "formation_energy_eV_per_atom": -0.793, "band_gap_eV": 0.36, "least_direct_gap_eV": 0.36, "magnetic_order": "none"}, "structure": {"cell": {"a": 3.868, "c": 45.514}, "sites": [["Zn", "3a", 0, 0, 0], ["Zn", "3a", 0, 0, 0.1692], ["In", "3a", 0, 0, 0.4069], ["In", "3a", 0, 0, 0.5851], ["S", "3a", 0, 0, 0.0959], ["S", "3a", 0, 0, 0.2234], ["S", "3a", 0, 0, 0.3522], ["S", "3a", 0, 0, 0.4889], ["S", "3a", 0, 0, 0.9511]], "relaxed_in": "r²SCAN+D4", "starting_structure": "a calculated one from the Materials Project", "before_relaxation": {"space_group": "R3m", "cell": {"a": 3.922, "c": 46.897}, "sites": [["Zn", "3a", 0, 0, 0], ["Zn", "3a", 0, 0, 0.1711], ["In", "3a", 0, 0, 0.4051], ["In", "3a", 0, 0, 0.5868], ["S", "3a", 0, 0, 0.094], ["S", "3a", 0, 0, 0.2259], ["S", "3a", 0, 0, 0.3517], ["S", "3a", 0, 0, 0.4911], ["S", "3a", 0, 0, 0.9521]]}}, "notes_on_the_results": {"notes": ["Relaxed Zn₂In₂S₅: space group R3m, 9 atoms in the primitive cell, 21.84 Å³ per atom, 4.40 g/cm³", "Neighbours: Zn1 and Zn2 have 4 S at 2.23 to 2.47 Å [ZnS₄ tetrahedron, angles 106 to 113°]. In1 has 4 S (3 at 2.45 and 1 at 2.49 Å) [InS₄ tetrahedron, angles 104 to 114°]. In2 has 6 S (3 at 2.58 and 3 at 2.68 Å) [InS₆ octahedron, angles 85 to 97°]. S1 has 3 In at 2.45 Å. S2 and S5 have 1 Zn at 2.23 to 2.47 Å and 3 In at 2.58 to 2.68 Å. S3 has 3 Zn at 2.39 Å and 1 In at 2.49 Å. S4 has 3 Zn at 2.32 Å. The shortest Zn–Zn distance is 3.87 Å and In–In 3.87 Å.", "The strongest bonds, judged by their lengths, form layers, and the shortest contact between those is Zn–S at 3.33 Å.", "Formation energy: −0.793 eV per atom, from hcp Zn (space group P6_3/mmc), fcc In (space group Fm-3m, not its usual form) and orthorhombic S₈ (space group Fddd).", "Magnetism: no moments survive from a start with parallel spins.", "Band gap (r²SCAN+D4): 0.36 eV, direct, at Γ. The valence bands are as high at the zone-boundary point k = (0, 0, 1.5), to within 0.01 eV. Here k is in the reciprocal axes of the conventional cell."]}, "run_times": {"this_calculation": ["r²SCAN+D4 single point, 4 runs (9 atoms): from 5 s (100 k-points, light settings) to 7 s (100 k-points, spin-polarised, light settings) on 4 vCPUs (AMD EPYC), summing to 26 s.", "r²SCAN+D4 relaxation (9 atoms, 121 k-points, 7 steps): 14 s on 4 vCPUs (AMD EPYC).", "r²SCAN+D4 relaxation (9 atoms, 200 k-points, 2 steps): 6 s on 16 vCPUs (AMD EPYC).", "r²SCAN+D4 single point with band energies, 2 runs (9 atoms, 128 k-points): 7 s (bands at 13 k-points) and 11 s (bands at 88 k-points) on 4 vCPUs (AMD EPYC).", "Together these used 5.5 vCPU-minutes."]}}